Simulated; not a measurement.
{"formula": "Bi3Zn2Ta3O14", "space_group": "R-3m", "property": "refractive index and optical absorption", "method": {"name": "r²SCAN by independent particles, moved to HSE06's gap, without excitons, local fields, phonons or spin–orbit coupling", "program": "dft", "known_error": "In our tests on 54 crystals with direct gaps over 1.2 eV, it missed the refractive index measured below the gap by 3% on average, while Abbe numbers were about a quarter too high, and absorption near the edge was often only half the measured."}, "notes": ["If p, d or f levels of Bi form a band edge, spin–orbit coupling mixes them, which can brighten a weak or forbidden transition, though not one that parity forbids, and can shrink the spread between polarisations.", "The onsets share the error of HSE06's gap. In our tests on 25 oxides of early transition metals to which it gave 2 to 4 eV, HSE06 missed the measured gap, mostly an edge of absorption, by 0.4 eV on average, and was usually too wide.", "Coordinates of k are in the reciprocal axes of the conventional cell.", "The remaining notes are on the crystal's structure and ground state.", "With spin–orbit coupling a gap in r²SCAN is usually too narrow, so it needn't be nearer the real one than the gap without."], "caution": "Some of these results are doubtful; see the notes after them.", "values": {"refractive_index_at_long_wavelengths": 2.35, "electronic_permittivity": 5.54, "refractive_index_at_589_nm": 2.45, "refractive_index_at_589_nm_by_polarisation": {"across c": 2.42, "along c": 2.51}, "birefringence_at_long_wavelengths": 0.081, "birefringence_at_589_nm": 0.099, "abbe_number": 19, "onset_of_direct_absorption_at_1_per_μm_eV": 3.91, "onset_above_band_gap_eV": 0.26, "onset_of_direct_absorption_at_10_per_μm_eV": 4.38, "direct_absorption_at_589_nm_per_μm": 0, "efficiency_of_an_ideal_solar_cell_0.5_μm_thick_by_direct_absorption_percent": 0.1}, "structure": {"cell": {"a": 7.488, "c": 17.458}, "sites": [["Bi", "9d", 0.5, 0, 0.5], ["Zn", "3a", 0, 0, 0], ["Zn", "3b", 0, 0, 0.5], ["Ta", "9e", 0.5, 0, 0], ["O", "6c", 0, 0, 0.1066], ["O", "18h", 0.1275, 0.8725, 0.6837], ["O", "18h", 0.1476, 0.8524, 0.4451]], "relaxed_in": "r²SCAN", "starting_structure": "a calculated one from the Materials Project"}, "ground_state": {"method": "r²SCAN", "program": "dft", "energy_above_hull_meV_per_atom": 64, "magnetic_order": "none"}, "notes_on_the_results": {"notes": ["Every transition is moved up by 0.75 eV, which makes the least direct gap 3.65 eV, as in HSE06. That is also its band gap.", "The transition across r²SCAN's least direct gap, at the zone-boundary point k = (0, 0, 1.5), is forbidden or nearly so: its Kane energy 2|p|²/m is under 0.01 eV. The first transition at that point whose mean Kane energy is 1 eV or more lies 0.20 eV higher.", "Some polarisation reaches 1 per μm at 3.86 eV, and at 4.01 eV all of them do, a spread of 0.15 eV. By axis, it is first reached at 4.01 eV across c and 3.86 eV along c.", "Up to 11 eV, the mean ε₂, smoothed by 0.1 eV, has peaks of 10 at 6.1 eV and 3.2 at 10.5 eV.", "Spin–orbit coupling, which is left out, narrows the least direct gap by 0.65 eV, and may move the onsets by as much. A solar cell's efficiency could be far from this one.", "The remaining notes are on the crystal's structure and ground state.", "Without spin–orbit coupling, a wide gap in r²SCAN of an oxide of Bi is typically within about 10% of the measured edge of absorption."]}, "run_times": {"this_property": ["HSE06 single point with band energies (22 atoms, 50 k-points, bands at 2 k-points): 34 s on 16 vCPUs (AMD EPYC).", "r²SCAN single point with independent-particle optics (22 atoms, 4×4×4 k-mesh, 174 bands, k·p interpolation between the k-points): 1.7 min on 4 vCPUs (AMD EPYC).", "r²SCAN single point with independent-particle optics (22 atoms, 4×4×4 k-mesh, 1 k-point for the optics, 49 empty bands): 24 s on 4 vCPUs (AMD EPYC).", "Together these used 17 vCPU-minutes."]}}